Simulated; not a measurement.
{"series": "added HX (0.8 per nm², or 1/8 for each (1×1) cell of the unreconstructed face), on Ge(100)-(2×1), with one H on each dimer atom", "what_changes": "the halogen X", "about": "These values are gathered from the members' own records, and the series may have further members that aren't given here. A pair of members is compared in the methods that have both. The methods disagree on it if two put it in opposite orders, each by more than any stated margin, and it's otherwise too close to tell if one is within that margin. Signs are counted likewise. A percentage is null where the mean size is within the margin. Agreement between methods doesn't show that they're right.", "quantities": [{"quantity": "the mean energy of HX(g) → HX(surface, split or whole), in eV", "methods_and_checks": ["r²SCAN+rVV10, on the lowest structures that a search on learned potentials and DFT's relaxations found. A mean or a change counts from the starting surface. RPBE, rev-vdW-DF2 and HSE06 are single points on the r²SCAN+rVV10 structures and lattice, and of those only rev-vdW-DF2 has dispersion. The cell keeps the untreated lattice, so a modified layer can be strained. Energies have no zero-point, thermal or spin–orbit terms, and none is a barrier. Against measurements, r²SCAN+rVV10 overbound atoms on metals by a mean 12% of their bonds (28% for halogens), where RPBE erred by 5%, and its shifts of levels were off by 38%. Both missed our marks. No binding energy was checked on a semiconductor."], "members": [{"member": "F", "note": "Back bonds broken in the cell: 1. Added atoms that lie beneath a neighbour: 0. Still whole: 0 of the 1 HF.", "r²SCAN+rVV10": -0.39, "RPBE": -0.02, "rev-vdW-DF2": -0.3, "HSE06": -0.11}, {"member": "Cl", "note": "Back bonds broken in the cell: 1. Added atoms that lie beneath a neighbour: 0. Still whole: 0 of the 1 HCl.", "r²SCAN+rVV10": -0.69, "RPBE": -0.22, "rev-vdW-DF2": -0.6, "HSE06": -0.42}], "agreement": {"margin": 0.03, "all methods": {"on_each_member's_sign": {"agree": 1, "disagree": 0, "too_close_to_tell": 1}, "on_each_pair's_order": {"agree": 1, "disagree": 0}}, "RPBE against r²SCAN+rVV10": {"on_each_member's_sign": {"agree": 1, "disagree": 0, "too_close_to_tell": 1}, "on_each_pair's_order": {"agree": 1, "disagree": 0}, "mean_difference": 0.42, "mean_absolute_difference_as_percent_of_the_mean_size": 77.8, "mean_absolute_difference_in_changes_between_members_as_percent_of_their_mean_size": 33.3}, "rev-vdW-DF2 against r²SCAN+rVV10": {"on_each_member's_sign": {"agree": 2, "disagree": 0}, "on_each_pair's_order": {"agree": 1, "disagree": 0}, "mean_difference": 0.09, "mean_absolute_difference_as_percent_of_the_mean_size": 16.7, "mean_absolute_difference_in_changes_between_members_as_percent_of_their_mean_size": 0.0}, "HSE06 against r²SCAN+rVV10": {"on_each_member's_sign": {"agree": 2, "disagree": 0}, "on_each_pair's_order": {"agree": 1, "disagree": 0}, "mean_difference": 0.275, "mean_absolute_difference_as_percent_of_the_mean_size": 50.9, "mean_absolute_difference_in_changes_between_members_as_percent_of_their_mean_size": 3.3}}}, {"quantity": "the rise of the vacuum level over the slab's inside, in eV", "methods_and_checks": ["r²SCAN+rVV10, on the lowest structures that a search on learned potentials and DFT's relaxations found. A mean or a change counts from the starting surface. RPBE, rev-vdW-DF2 and HSE06 are single points on the r²SCAN+rVV10 structures and lattice, and of those only rev-vdW-DF2 has dispersion. The cell keeps the untreated lattice, so a modified layer can be strained. Energies have no zero-point, thermal or spin–orbit terms, and none is a barrier. Against measurements, r²SCAN+rVV10 overbound atoms on metals by a mean 12% of their bonds (28% for halogens), where RPBE erred by 5%, and its shifts of levels were off by 38%. Both missed our marks. No binding energy was checked on a semiconductor. A rebuilt layer's shift of levels depends on the structure that its search ended in, which all the methods share. In 76 such layers a second search moved it by a mean 22% (0.24 eV) in r²SCAN+rVV10, and by up to 2 eV, with a change of sign. It moved 78 plain overlayers' shifts by a mean 4%, and seven of those by 0.05 to 0.5 eV."], "members": [{"member": "F", "r²SCAN+rVV10": 0.29, "RPBE": 0.27, "rev-vdW-DF2": 0.27, "HSE06": 0.31}, {"member": "Cl", "r²SCAN+rVV10": 0.3, "RPBE": 0.29, "rev-vdW-DF2": 0.29, "HSE06": 0.32}], "agreement": {"margin": 0.03, "all methods": {"on_each_member's_sign": {"agree": 2, "disagree": 0}, "on_each_pair's_order": {"agree": 0, "disagree": 0, "too_close_to_tell": 1}}, "RPBE against r²SCAN+rVV10": {"on_each_member's_sign": {"agree": 2, "disagree": 0}, "on_each_pair's_order": {"agree": 0, "disagree": 0, "too_close_to_tell": 1}, "mean_difference": -0.015, "mean_absolute_difference_as_percent_of_the_mean_size": 5.1, "mean_absolute_difference_in_changes_between_members_as_percent_of_their_mean_size": null}, "rev-vdW-DF2 against r²SCAN+rVV10": {"on_each_member's_sign": {"agree": 2, "disagree": 0}, "on_each_pair's_order": {"agree": 0, "disagree": 0, "too_close_to_tell": 1}, "mean_difference": -0.015, "mean_absolute_difference_as_percent_of_the_mean_size": 5.1, "mean_absolute_difference_in_changes_between_members_as_percent_of_their_mean_size": null}, "HSE06 against r²SCAN+rVV10": {"on_each_member's_sign": {"agree": 2, "disagree": 0}, "on_each_pair's_order": {"agree": 0, "disagree": 0, "too_close_to_tell": 1}, "mean_difference": 0.02, "mean_absolute_difference_as_percent_of_the_mean_size": 6.8, "mean_absolute_difference_in_changes_between_members_as_percent_of_their_mean_size": null}}}, {"quantity": "the energy to take off GeH₂(g), in eV", "methods_and_checks": ["r²SCAN+rVV10. Each value is one local removal from the lowest structure that a search found, with ligands from within 5 Å. What stays behind was only relaxed, so a value is an upper bound, and can jump by several eV between members with the atom that was within reach and how well its hole heals. All the methods share those structures, so their agreement doesn't make such a jump a trend in etching. None has been checked against a measurement. RPBE, rev-vdW-DF2 and HSE06 are single points on the r²SCAN+rVV10 structures and lattice, and of those only rev-vdW-DF2 has dispersion. The cell keeps the untreated lattice, so a modified layer can be strained. Energies have no zero-point, thermal or spin–orbit terms, and none is a barrier."], "members": [{"member": "F", "note": "Bonds cut: 2 Ge–Ge. It had 2 of its 2 ligands already.", "r²SCAN+rVV10": 3.98, "RPBE": 2.65, "rev-vdW-DF2": 3.25, "HSE06": 3.69}, {"member": "Cl", "note": "Bonds cut: 2 Ge–Ge. It had 2 of its 2 ligands already.", "r²SCAN+rVV10": 3.99, "RPBE": 2.63, "rev-vdW-DF2": 3.25, "HSE06": 3.7}], "agreement": {"margin": 0.03, "all methods": {"on_each_member's_sign": {"agree": 2, "disagree": 0}, "on_each_pair's_order": {"agree": 0, "disagree": 0, "too_close_to_tell": 1}}, "RPBE against r²SCAN+rVV10": {"on_each_member's_sign": {"agree": 2, "disagree": 0}, "on_each_pair's_order": {"agree": 0, "disagree": 0, "too_close_to_tell": 1}, "mean_difference": -1.35, "mean_absolute_difference_as_percent_of_the_mean_size": 33.8, "mean_absolute_difference_in_changes_between_members_as_percent_of_their_mean_size": null}, "rev-vdW-DF2 against r²SCAN+rVV10": {"on_each_member's_sign": {"agree": 2, "disagree": 0}, "on_each_pair's_order": {"agree": 0, "disagree": 0, "too_close_to_tell": 1}, "mean_difference": -0.735, "mean_absolute_difference_as_percent_of_the_mean_size": 18.4, "mean_absolute_difference_in_changes_between_members_as_percent_of_their_mean_size": null}, "HSE06 against r²SCAN+rVV10": {"on_each_member's_sign": {"agree": 2, "disagree": 0}, "on_each_pair's_order": {"agree": 0, "disagree": 0, "too_close_to_tell": 1}, "mean_difference": -0.29, "mean_absolute_difference_as_percent_of_the_mean_size": 7.3, "mean_absolute_difference_in_changes_between_members_as_percent_of_their_mean_size": null}}}]}